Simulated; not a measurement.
{"formula": "Al4C3", "space_group": "R-3m", "property": "surface energy and band edges", "of": {"face": "(0 0 0 1)", "termination": "Al, with C at 0.34 Å beneath it as cut"}, "method": {"name": "r²SCAN on a slab, with HSE06 for the band edges that are marked so", "program": "dft", "known_error": "In our tests on ten faces, ionisation energies were on average 0.4 eV off in HSE06 and 0.8 in r²SCAN, and up to 1.1 and 1.7 too low (MgO), and seven faces' affinities 0.3 and 0.4 eV off on average, and up to 0.9 and 1.2; the surface energy is untested."}, "notes": ["The cut breaks 20.7 Al–C (2.16 Å) bonds per nm², for the two new faces together.", "The slab is bare and stoichiometric. A learned potential (PET-OMat) chose its cut and starting positions, from which r²SCAN relaxed it, with its middle held. A reconstruction may have been missed.", "The remaining notes are on the crystal's structure and ground state.", "The gap in r²SCAN is typically 20 to 30% too narrow, by our tests."], "values": {"surface_energy_J_per_m2": 1.22, "ionisation_energy_eV": 4.14, "electron_affinity_eV": 2.44, "ionisation_energy_hse06_eV": 4.48, "electron_affinity_hse06_eV": 2.32, "gap_at_face_eV": 1.7, "tensile_surface_stress_averaged_over_directions_N_per_m": 2.6, "outer_atoms_move_out_from_slab_middle_A": {"Al": -0.09}}, "structure": {"cell": {"a": 3.337, "c": 24.948}, "sites": [["Al", "6c", 0, 0, 0.1301], ["Al", "6c", 0, 0, 0.2935], ["C", "3a", 0, 0, 0], ["C", "6c", 0, 0, 0.2168]], "relaxed_in": "r²SCAN", "starting_structure": "a measured one from the Crystallography Open Database", "slab": {"atoms": 21, "thickness_A": 24.9, "surface_cell": {"a": 3.34, "b": 3.34, "gamma": 120.0}}}, "ground_state": {"method": "r²SCAN", "program": "dft", "energy_above_hull_meV_per_atom": 0, "magnetic_order": "none"}, "run_times": {"this_property": ["The learned potential PET-OMat, first guess at the structure, which DFT may not use (7 atoms): 13 s on 4 vCPUs (AMD EPYC).", "The learned potential PET-OMat, screening and relaxations of candidate slabs, 3 runs (at most 128 atoms): from 34 s (1 face) to 3.6 min (13 faces) on 16 vCPUs (Intel Xeon), summing to 5.0 min.", "r²SCAN relaxation in a fixed cell, 2 runs (25 k-points, cell with vacuum): 5 s (14 atoms, 3 steps) and 11 s (21 atoms, 2 steps) on 4 vCPUs (AMD EPYC).", "r²SCAN relaxation in a fixed cell, 4 runs (cell with vacuum): from 22 s (35 atoms, 10 k-points, 6 steps) to 78 s (42 atoms, 10 k-points, 5 steps) on 16 vCPUs, summing to 2.8 min.", "r²SCAN single point, 7 runs: from 1 s (7 atoms, 108 k-points) to 10 s (28 atoms, 8 k-points, cell with vacuum) on 4 vCPUs (AMD EPYC), summing to 29 s.", "r²SCAN single point, 5 runs (cell with vacuum): from 5 s (28 atoms, 18 k-points) to 20 s (42 atoms, 18 k-points) on 16 vCPUs (AMD EPYC), summing to 51 s.", "r²SCAN single point with band energies, 3 runs: from 1 s (7 atoms, 100 k-points, bands at 1 k-point) to 7 s (21 atoms, 36 k-points, bands at 19 k-points, cell with vacuum) on 4 vCPUs (AMD EPYC), summing to 11 s.", "r²SCAN single point with band energies, 2 runs (cell with vacuum): 26 s (49 atoms, 27 k-points, bands at 29 k-points) and 41 s (42 atoms, 18 k-points, bands at 38 k-points) on 16 vCPUs (AMD EPYC).", "HSE06 single point with band energies (7 atoms, 121 k-points, bands at 3 k-points): 25 s on 16 vCPUs (AMD EPYC).", "HSE06 single point, 3 runs (cell with vacuum): from 9 s (14 atoms, 16 k-points) to 4.5 min (35 atoms, 10 k-points) on 16 vCPUs (AMD EPYC), summing to 6.9 min.", "Together these used 4.6 vCPU-hours.", "These runs were for 3 cuts of its faces together."]}}